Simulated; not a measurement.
{"formula": "La8SiAs5", "space_group": "I-4", "property": "plasma frequency and Fermi velocity", "method": {"name": "r²SCAN+rVV10", "program": "The DFT code and BoltzTraP2 26.3.1", "known_error": "In our tests on 28 metals, its plasma frequencies missed the measured ones by 13% in the median and were mostly too high, most of all in the magnets Fe and FeSn, at 1.7 and 2.6 times the measured."}, "notes": ["BoltzTraP2 interpolated the bands from 192 irreducible k-points. The sums over the Fermi surface are at 300 K, without spin–orbit coupling. The plasma frequency is Drude's, unscreened. All electrons are taken to have one mean free path λ, which isn't calculated. Correlations that make electrons heavier are left out."], "structure": {"cell": {"a": 9.199, "c": 9.203}, "sites": [["La", "8g", 0.0659, 0.3167, 0.9428], ["La", "8g", 0.0681, 0.1818, 0.3058], ["Si", "2a", 0, 0, 0], ["As", "2c", 0, 0.5, 0.25], ["As", "8g", 0.1249, 0.2486, 0.6249]], "relaxed_in": "r²SCAN+rVV10", "starting_structure": "a calculated one from the Alexandria database"}, "values": {"plasma_frequency_eV": 2.16, "rms_fermi_velocity_1e5_m_per_s": 2.26, "resistivity_times_mean_free_path_1e-16_ohm_m2": 25.0}, "ground_state": {"method": "r²SCAN+rVV10", "program": "dft", "energy_above_hull_meV_per_atom": 16, "magnetic_order": "none"}, "notes_on_the_results": {"notes": ["On their own k-mesh, these sums have 0.98 states per eV and atom at the Fermi level.", "The resistivity times λ is 24.9 × 10⁻¹⁶ Ω m² in the ab plane and 25.2 along c, with a harmonic mean of 25.0."]}, "run_times": {"this_property": ["r²SCAN+rVV10 single point with band energies, 5 runs (14 atoms, 108 k-points): from 24 s (bands at 75 k-points) to 98 s (bands at 320 k-points) on 16 vCPUs (AMD EPYC), summing to 5.1 min.", "BoltzTraP2, band interpolation and Boltzmann transport, 3 runs (14 atoms, 6 bands): from 3 s (32 irreducible k-points) to 5 s (192 irreducible k-points) on 4 vCPUs (AMD EPYC), summing to 13 s.", "Together these used 82 vCPU-minutes."]}}